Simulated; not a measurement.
{"formula": "MnPt4CuGa2", "space_group": "P4/mmm", "property": "electric field gradients and quadrupole couplings", "method": {"name": "r²SCAN", "program": "dft", "known_error": "These runs use the DFT code's usual PAW data, as the ground state did."}, "notes": ["The gradients are for atoms at rest. Vzz is the tensor's principal value of largest size. A coupling is the size of eQVzz/h, for the isotope's tabulated quadrupole moment Q (Stone, IAEA, INDC(NDS)-0833, 2021). A site's number counts its element's sites in the structure's order.", "Spin–orbit coupling is left out, which can move the gradients at and beside Pt. In our tests it moved some heavy elements' by next to nothing, and Bi's in Bi₂Se₃ by over half.", "We haven't compared a gradient at Pt with measurement, so the known error doesn't cover it.", "The gradients are those of the magnetic state, whose order, uneven filling of the orbitals or slight distortion can give a site a gradient or an asymmetry that the structure's symmetry forbids. Where it makes a site's atoms differ, the largest is given. An NQR line leaves out the hyperfine field of that order, which would split it.", "The remaining notes are on the crystal's structure and ground state.", "r²SCAN can give a metal moments that are too large, or that the real one lacks, and can choose the wrong order."], "caution": "Some of these results are doubtful; see the notes after them.", "values": {"sites": {"Mn": {"Vzz_1e21_V_per_m2": 0.47, "asymmetry": 0.0, "isotope": "55Mn", "quadrupole_coupling_size_MHz": 3.77, "highest_NQR_line_MHz": 1.13}, "Pt": {"Vzz_1e21_V_per_m2": -12.1, "asymmetry": 0.47, "Vzz_axis": "along c (towards a neighbouring Pt)"}, "Cu": {"Vzz_1e21_V_per_m2": 0.85, "asymmetry": 0.0, "isotope": "63Cu", "quadrupole_coupling_size_MHz": 4.5, "highest_NQR_line_MHz": 2.25}, "Ga1": {"Vzz_1e21_V_per_m2": -0.44, "asymmetry": 0.0, "isotope": "69Ga", "quadrupole_coupling_size_MHz": 1.82, "highest_NQR_line_MHz": 0.911}, "Ga2": {"Vzz_1e21_V_per_m2": 1.63, "asymmetry": 0.0, "isotope": "69Ga", "quadrupole_coupling_size_MHz": 6.72, "highest_NQR_line_MHz": 3.36}}}, "structure": {"cell": {"a": 4.509, "c": 5.653}, "sites": [["Mn", "1a", 0, 0, 0], ["Pt", "4i", 0, 0.5, 0.2513], ["Cu", "1d", 0.5, 0.5, 0.5], ["Ga", "1b", 0, 0, 0.5], ["Ga", "1c", 0.5, 0.5, 0]], "relaxed_in": "r²SCAN", "starting_structure": "a calculated one from the Open Quantum Materials Database"}, "ground_state": {"method": "r²SCAN", "program": "dft", "energy_above_hull_meV_per_atom": 53, "magnetic_order": "antiferromagnetic"}, "notes_on_the_results": {"notes": ["By Löwdin's projections in the DFT code, Pt's d orbitals hold 9.10 electrons, and dxy + dx²−y² − (dxz + dyz)/2 − dz² is +0.07, with z along the axis of Vzz. These counts move charge from anions to cations, so they compare only between sites with like neighbours, and to about 0.03 electron. A positive imbalance makes Vzz more positive, but uneven p orbitals, which aren't counted, often outweigh it.", "The gradient at Pt is what is left of large parts that cancel.", "At Mn, Cu, Ga1 and Ga2, a coarser mesh of k-points may change the gradient by up to a quarter, or by 0.04 × 10²¹ V/m² where it is small."]}, "run_times": {"this_property": ["r²SCAN single point with electric field gradients (16 atoms, 800 k-points, spin-polarised): 1.8 min on 16 vCPUs (Intel Xeon).", "r²SCAN single point with electric field gradients on a coarser k-mesh as a check (16 atoms, 432 k-points, spin-polarised): 3.1 min on 4 vCPUs (Intel Xeon).", "r²SCAN single point (16 atoms, 8×8×8 k-mesh, spin-polarised): 29 s on 16 vCPUs (AMD EPYC).", "Together these used 48 vCPU-minutes."]}}